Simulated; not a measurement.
{"series": "Wet etching by HF, with 3 further water molecules: Si(OH)₃ bound to N", "what_changes": "the group that leaves", "about": "These values are gathered from the members' own records, and the series may have further members that aren't given here. A pair of members is compared in the methods that have both. The methods disagree on it if two put it in opposite orders, each by more than any stated margin, and it's otherwise too close to tell if one is within that margin. Signs are counted likewise. A percentage is null where the mean size is within the margin. Agreement between methods doesn't show that they're right.", "quantities": [{"quantity": "the free-energy barrier at 25 °C, in kJ/mol, as the largest rise from the separate reactants, their complex or an intermediate", "methods_and_checks": ["Each cluster is a free molecule, whose name gives the bond that breaks after a dash, or as atoms 1 and 2 of its SMILES, and one step's rate isn't a film's etch rate. The functionals' values are def2-TZVPD single points by PySCF 2.15.1, in SMD water unless another continuum is named, on B3LYP-D4's structures, which a learned potential proposed, and with B3LYP-D4's vibrations. Any CCSD(T) is Psi4 1.11's DLPNO, with MP2's correction to the basis limit and ωB97M-V's solvation. The separate reactants are the cluster alone, and the etchant with its waters, each at 1 mol/L but for water, which is pure. Every method's barrier is along the path whose top is the lowest found by ωB97M-V, though it may start from a minimum beside that path, and every method's highest free energy is on that same path, which needn't be the lowest by the other methods. These calculations missed their check against measurements. ωB97M-V's barriers are 13 kJ/mol (17%) off on average for molecules in water, and order 49 of 53 clearly different pairs rightly, but its differences are about as far off as the measured ones are large. Against films' etch rates it's 27 kJ/mol (30%) off for Si, Ge and their compounds, and 44 (54%) too low for metals' oxides. It orders only 24 of 35 clear pairs of films rightly, and wrongly makes nitride faster than silica in dilute HF, and Ge slower than Si in H₂O₂."], "members": [{"member": "Si(OH)₃–NH₂", "note": "Associative.", "ωB97M-V": 16.5, "PBE0-D3(BJ)": 21.2, "r²SCAN-D4": 17.7, "LC-ωPBE-D3(BJ)": 23.4, "CCSD(T)": 15.7, "ωB97M-V in C-PCM": 18.5}, {"member": "Si(OH)₃–NHSiH₃", "note": "Associative.", "ωB97M-V": 46.3, "PBE0-D3(BJ)": 49.4, "r²SCAN-D4": 39.7, "LC-ωPBE-D3(BJ)": 49.3, "CCSD(T)": 53.7, "ωB97M-V in C-PCM": 48.4}, {"member": "Si(OH)₃–N(SiH₃)₂", "note": "Associative.", "ωB97M-V": 61.9, "PBE0-D3(BJ)": 63.1, "r²SCAN-D4": 55.0, "LC-ωPBE-D3(BJ)": 62.5, "CCSD(T)": 74.9, "ωB97M-V in C-PCM": 76.0}, {"member": "Si(OH)₃–NHSi(NH₂)₃", "note": "Associative.", "ωB97M-V": 45.1, "PBE0-D3(BJ)": 56.9, "r²SCAN-D4": 48.4, "LC-ωPBE-D3(BJ)": 52.9, "ωB97M-V in C-PCM": 43.2}, {"member": "Si(OH)₃–NHSi(OH)₃", "note": "Associative.", "ωB97M-V": 42.0, "PBE0-D3(BJ)": 44.9, "r²SCAN-D4": 35.1, "LC-ωPBE-D3(BJ)": 45.3, "ωB97M-V in C-PCM": 43.2}, {"member": "Si(OH)₃–NHSiF₃", "note": "Associative.", "ωB97M-V": 56.6, "PBE0-D3(BJ)": 58.4, "r²SCAN-D4": 48.8, "LC-ωPBE-D3(BJ)": 59.4, "ωB97M-V in C-PCM": 66.9}, {"member": "Si(OH)₃–NHSi(CH₃)₃", "note": "Associative.", "ωB97M-V": 23.3, "PBE0-D3(BJ)": 28.0, "r²SCAN-D4": 18.1, "LC-ωPBE-D3(BJ)": 26.7, "ωB97M-V in C-PCM": 27.2}, {"member": "Si(OH)₃–NHCH₃", "note": "Associative.", "ωB97M-V": 21.0, "PBE0-D3(BJ)": 21.9, "r²SCAN-D4": 19.4, "LC-ωPBE-D3(BJ)": 27.4, "CCSD(T)": 21.0, "ωB97M-V in C-PCM": 20.2}, {"member": "Si(OH)₃–N(CH₃)₂", "note": "Associative.", "ωB97M-V": 18.5, "PBE0-D3(BJ)": 20.0, "r²SCAN-D4": 15.3, "LC-ωPBE-D3(BJ)": 22.0, "ωB97M-V in C-PCM": 17.6}, {"member": "Si(OH)₃–N(CH₃)SiH₃", "note": "Associative.", "ωB97M-V": 36.5, "PBE0-D3(BJ)": 42.2, "r²SCAN-D4": 31.3, "LC-ωPBE-D3(BJ)": 40.3, "ωB97M-V in C-PCM": 38.1}, {"member": "Si(OH)₃–NHBH₂", "note": "Associative.", "ωB97M-V": 73.4, "PBE0-D3(BJ)": 69.3, "r²SCAN-D4": 60.4, "LC-ωPBE-D3(BJ)": 73.1, "CCSD(T)": 77.2, "ωB97M-V in C-PCM": 80.3}], "agreement": {"margin": 4.0, "all methods": {"on_each_member's_sign": {"agree": 11, "disagree": 0}, "on_each_pair's_order": {"agree": 42, "disagree": 1, "too_close_to_tell": 12}}, "PBE0-D3(BJ) against ωB97M-V": {"on_each_member's_sign": {"agree": 11, "disagree": 0}, "on_each_pair's_order": {"agree": 47, "disagree": 0, "too_close_to_tell": 8}, "mean_difference": 3.11, "mean_absolute_difference_as_percent_of_the_mean_size": 9.6, "mean_absolute_difference_in_changes_between_members_as_percent_of_their_mean_size": 18.9}, "r²SCAN-D4 against ωB97M-V": {"on_each_member's_sign": {"agree": 11, "disagree": 0}, "on_each_pair's_order": {"agree": 45, "disagree": 0, "too_close_to_tell": 10}, "mean_difference": -4.72, "mean_absolute_difference_as_percent_of_the_mean_size": 13.8, "mean_absolute_difference_in_changes_between_members_as_percent_of_their_mean_size": 23.0}, "LC-ωPBE-D3(BJ) against ωB97M-V": {"on_each_member's_sign": {"agree": 11, "disagree": 0}, "on_each_pair's_order": {"agree": 46, "disagree": 0, "too_close_to_tell": 9}, "mean_difference": 3.75, "mean_absolute_difference_as_percent_of_the_mean_size": 9.5, "mean_absolute_difference_in_changes_between_members_as_percent_of_their_mean_size": 12.6}, "ωB97M-V in C-PCM against ωB97M-V": {"on_each_member's_sign": {"agree": 11, "disagree": 0}, "on_each_pair's_order": {"agree": 49, "disagree": 0, "too_close_to_tell": 6}, "mean_difference": 3.5, "mean_absolute_difference_as_percent_of_the_mean_size": 10.4, "mean_absolute_difference_in_changes_between_members_as_percent_of_their_mean_size": 24.8}, "CCSD(T) against ωB97M-V": {"on_each_member's_sign": {"agree": 5, "disagree": 0}, "on_each_pair's_order": {"agree": 9, "disagree": 0, "too_close_to_tell": 1}, "mean_difference": 4.68, "mean_absolute_difference_as_percent_of_the_mean_size": 11.4, "mean_absolute_difference_in_changes_between_members_as_percent_of_their_mean_size": 22.6}}}, {"quantity": "the path's highest free energy above the separate reactants at 25 °C, in kJ/mol", "methods_and_checks": ["Each cluster is a free molecule, whose name gives the bond that breaks after a dash, or as atoms 1 and 2 of its SMILES, and one step's rate isn't a film's etch rate. The functionals' values are def2-TZVPD single points by PySCF 2.15.1, in SMD water unless another continuum is named, on B3LYP-D4's structures, which a learned potential proposed, and with B3LYP-D4's vibrations. Any CCSD(T) is Psi4 1.11's DLPNO, with MP2's correction to the basis limit and ωB97M-V's solvation. The separate reactants are the cluster alone, and the etchant with its waters, each at 1 mol/L but for water, which is pure. Every method's barrier is along the path whose top is the lowest found by ωB97M-V, though it may start from a minimum beside that path, and every method's highest free energy is on that same path, which needn't be the lowest by the other methods. These calculations missed their check against measurements. ωB97M-V's barriers are 13 kJ/mol (17%) off on average for molecules in water, and order 49 of 53 clearly different pairs rightly, but its differences are about as far off as the measured ones are large. Against films' etch rates it's 27 kJ/mol (30%) off for Si, Ge and their compounds, and 44 (54%) too low for metals' oxides. It orders only 24 of 35 clear pairs of films rightly, and wrongly makes nitride faster than silica in dilute HF, and Ge slower than Si in H₂O₂."], "members": [{"member": "Si(OH)₃–NH₂", "ωB97M-V": 8.9, "PBE0-D3(BJ)": 10.2, "r²SCAN-D4": -1.0, "LC-ωPBE-D3(BJ)": 11.3, "CCSD(T)": 14.8, "ωB97M-V in C-PCM": 11.0}, {"member": "Si(OH)₃–NHSiH₃", "ωB97M-V": 46.3, "PBE0-D3(BJ)": 49.4, "r²SCAN-D4": 39.7, "LC-ωPBE-D3(BJ)": 49.3, "CCSD(T)": 53.7, "ωB97M-V in C-PCM": 48.4}, {"member": "Si(OH)₃–N(SiH₃)₂", "ωB97M-V": 61.9, "PBE0-D3(BJ)": 63.1, "r²SCAN-D4": 55.0, "LC-ωPBE-D3(BJ)": 62.5, "CCSD(T)": 74.9, "ωB97M-V in C-PCM": 76.0}, {"member": "Si(OH)₃–NHSi(NH₂)₃", "ωB97M-V": 30.3, "PBE0-D3(BJ)": 38.1, "r²SCAN-D4": 27.6, "LC-ωPBE-D3(BJ)": 35.4, "ωB97M-V in C-PCM": 30.5}, {"member": "Si(OH)₃–NHSi(OH)₃", "ωB97M-V": 42.0, "PBE0-D3(BJ)": 44.9, "r²SCAN-D4": 35.1, "LC-ωPBE-D3(BJ)": 45.3, "ωB97M-V in C-PCM": 43.2}, {"member": "Si(OH)₃–NHSiF₃", "ωB97M-V": 56.6, "PBE0-D3(BJ)": 58.4, "r²SCAN-D4": 48.8, "LC-ωPBE-D3(BJ)": 59.4, "ωB97M-V in C-PCM": 66.9}, {"member": "Si(OH)₃–NHSi(CH₃)₃", "ωB97M-V": 23.3, "PBE0-D3(BJ)": 28.0, "r²SCAN-D4": 18.1, "LC-ωPBE-D3(BJ)": 26.7, "ωB97M-V in C-PCM": 27.2}, {"member": "Si(OH)₃–NHCH₃", "ωB97M-V": 0.0, "PBE0-D3(BJ)": 4.1, "r²SCAN-D4": -8.2, "LC-ωPBE-D3(BJ)": 3.6, "CCSD(T)": 4.9, "ωB97M-V in C-PCM": 1.6}, {"member": "Si(OH)₃–N(CH₃)₂", "ωB97M-V": -7.7, "PBE0-D3(BJ)": -0.2, "r²SCAN-D4": -13.7, "LC-ωPBE-D3(BJ)": -2.9, "ωB97M-V in C-PCM": -6.2}, {"member": "Si(OH)₃–N(CH₃)SiH₃", "ωB97M-V": 36.5, "PBE0-D3(BJ)": 42.2, "r²SCAN-D4": 31.3, "LC-ωPBE-D3(BJ)": 40.3, "ωB97M-V in C-PCM": 38.1}, {"member": "Si(OH)₃–NHBH₂", "ωB97M-V": 73.4, "PBE0-D3(BJ)": 69.3, "r²SCAN-D4": 60.4, "LC-ωPBE-D3(BJ)": 73.1, "CCSD(T)": 77.2, "ωB97M-V in C-PCM": 80.3}], "agreement": {"margin": 4.0, "all methods": {"on_each_member's_sign": {"agree": 8, "disagree": 1, "too_close_to_tell": 2}, "on_each_pair's_order": {"agree": 49, "disagree": 0, "too_close_to_tell": 6}}, "PBE0-D3(BJ) against ωB97M-V": {"on_each_member's_sign": {"agree": 9, "disagree": 0, "too_close_to_tell": 2}, "on_each_pair's_order": {"agree": 54, "disagree": 0, "too_close_to_tell": 1}, "mean_difference": 3.27, "mean_absolute_difference_as_percent_of_the_mean_size": 11.4, "mean_absolute_difference_in_changes_between_members_as_percent_of_their_mean_size": 12.3}, "r²SCAN-D4 against ωB97M-V": {"on_each_member's_sign": {"agree": 9, "disagree": 0, "too_close_to_tell": 2}, "on_each_pair's_order": {"agree": 53, "disagree": 0, "too_close_to_tell": 2}, "mean_difference": -7.13, "mean_absolute_difference_as_percent_of_the_mean_size": 20.3, "mean_absolute_difference_in_changes_between_members_as_percent_of_their_mean_size": 9.7}, "LC-ωPBE-D3(BJ) against ωB97M-V": {"on_each_member's_sign": {"agree": 9, "disagree": 0, "too_close_to_tell": 2}, "on_each_pair's_order": {"agree": 53, "disagree": 0, "too_close_to_tell": 2}, "mean_difference": 2.95, "mean_absolute_difference_as_percent_of_the_mean_size": 8.6, "mean_absolute_difference_in_changes_between_members_as_percent_of_their_mean_size": 5.9}, "ωB97M-V in C-PCM against ωB97M-V": {"on_each_member's_sign": {"agree": 10, "disagree": 0, "too_close_to_tell": 1}, "on_each_pair's_order": {"agree": 54, "disagree": 0, "too_close_to_tell": 1}, "mean_difference": 4.14, "mean_absolute_difference_as_percent_of_the_mean_size": 11.8, "mean_absolute_difference_in_changes_between_members_as_percent_of_their_mean_size": 14.9}, "CCSD(T) against ωB97M-V": {"on_each_member's_sign": {"agree": 4, "disagree": 0, "too_close_to_tell": 1}, "on_each_pair's_order": {"agree": 9, "disagree": 0, "too_close_to_tell": 1}, "mean_difference": 7.0, "mean_absolute_difference_as_percent_of_the_mean_size": 18.4, "mean_absolute_difference_in_changes_between_members_as_percent_of_their_mean_size": 10.5}}}, {"quantity": "the free energy of the whole reaction with the neutral reagent, between separate molecules with no explicit water at 25 °C, in kJ/mol", "methods_and_checks": ["Each cluster is a free molecule, whose name gives the bond that breaks after a dash, or as atoms 1 and 2 of its SMILES, and one step's rate isn't a film's etch rate. The functionals' values are def2-TZVPD single points by PySCF 2.15.1, in SMD water unless another continuum is named, on B3LYP-D4's structures, which a learned potential proposed, and with B3LYP-D4's vibrations. Any CCSD(T) is Psi4 1.11's DLPNO, with MP2's correction to the basis limit and ωB97M-V's solvation. The separate reactants are the cluster alone, and the etchant with its waters, each at 1 mol/L but for water, which is pure.", "Against eight measured equilibria, ωB97M-V's net reactions are 28 kJ/mol (109%) too favourable for the four in which HF replaces a borate's OH, and 6 (47%) off on average for the rest.", "Against the NBS tables (Wagman et al., J. Phys. Chem. Ref. Data 11, Suppl. 2, 1982), ωB97M-V in SMD hydrates a lone HF 14 kJ/mol (43%) too weakly, and a water 4 kJ/mol (16%) too strongly, which by itself makes the side with HF too high."], "members": [{"member": "Si(OH)₃–NH₂", "ωB97M-V": -78.5, "PBE0-D3(BJ)": -75.1, "r²SCAN-D4": -83.5, "LC-ωPBE-D3(BJ)": -74.2, "CCSD(T)": -80.0, "ωB97M-V in C-PCM": -81.8}, {"member": "Si(OH)₃–NHSiH₃", "ωB97M-V": -71.6, "PBE0-D3(BJ)": -68.0, "r²SCAN-D4": -76.7, "LC-ωPBE-D3(BJ)": -66.6, "CCSD(T)": -71.5, "ωB97M-V in C-PCM": -73.3}, {"member": "Si(OH)₃–N(SiH₃)₂", "ωB97M-V": -73.8, "PBE0-D3(BJ)": -70.1, "r²SCAN-D4": -79.3, "LC-ωPBE-D3(BJ)": -67.3, "CCSD(T)": -74.5, "ωB97M-V in C-PCM": -73.9}, {"member": "Si(OH)₃–NHSi(NH₂)₃", "ωB97M-V": -66.8, "PBE0-D3(BJ)": -58.0, "r²SCAN-D4": -67.9, "LC-ωPBE-D3(BJ)": -59.3, "CCSD(T)": -67.8, "ωB97M-V in C-PCM": -70.7}, {"member": "Si(OH)₃–NHSi(OH)₃", "ωB97M-V": -75.5, "PBE0-D3(BJ)": -70.1, "r²SCAN-D4": -78.8, "LC-ωPBE-D3(BJ)": -70.8, "CCSD(T)": -75.3, "ωB97M-V in C-PCM": -75.8}, {"member": "Si(OH)₃–NHSiF₃", "ωB97M-V": -78.7, "PBE0-D3(BJ)": -75.7, "r²SCAN-D4": -83.1, "LC-ωPBE-D3(BJ)": -75.3, "CCSD(T)": -79.1, "ωB97M-V in C-PCM": -79.3}, {"member": "Si(OH)₃–NHSi(CH₃)₃", "ωB97M-V": -69.4, "PBE0-D3(BJ)": -65.0, "r²SCAN-D4": -74.5, "LC-ωPBE-D3(BJ)": -62.8, "CCSD(T)": -70.8, "ωB97M-V in C-PCM": -73.1}, {"member": "Si(OH)₃–NHCH₃", "ωB97M-V": -85.4, "PBE0-D3(BJ)": -81.9, "r²SCAN-D4": -90.6, "LC-ωPBE-D3(BJ)": -80.7, "CCSD(T)": -86.3, "ωB97M-V in C-PCM": -82.7}, {"member": "Si(OH)₃–N(CH₃)₂", "ωB97M-V": -96.8, "PBE0-D3(BJ)": -93.7, "r²SCAN-D4": -102.7, "LC-ωPBE-D3(BJ)": -91.7, "CCSD(T)": -97.5, "ωB97M-V in C-PCM": -88.8}, {"member": "Si(OH)₃–N(CH₃)SiH₃", "ωB97M-V": -78.5, "PBE0-D3(BJ)": -76.1, "r²SCAN-D4": -84.4, "LC-ωPBE-D3(BJ)": -74.0, "CCSD(T)": -78.4, "ωB97M-V in C-PCM": -79.1}, {"member": "Si(OH)₃–NHBH₂", "ωB97M-V": -91.5, "PBE0-D3(BJ)": -88.5, "r²SCAN-D4": -96.7, "LC-ωPBE-D3(BJ)": -88.7, "CCSD(T)": -91.1, "ωB97M-V in C-PCM": -93.2}], "agreement": {"margin": 4.0, "all methods": {"on_each_member's_sign": {"agree": 11, "disagree": 0}, "on_each_pair's_order": {"agree": 34, "disagree": 1, "too_close_to_tell": 20}}, "PBE0-D3(BJ) against ωB97M-V": {"on_each_member's_sign": {"agree": 11, "disagree": 0}, "on_each_pair's_order": {"agree": 44, "disagree": 0, "too_close_to_tell": 11}, "mean_difference": 4.03, "mean_absolute_difference_as_percent_of_the_mean_size": 5.1, "mean_absolute_difference_in_changes_between_members_as_percent_of_their_mean_size": 16.1}, "r²SCAN-D4 against ωB97M-V": {"on_each_member's_sign": {"agree": 11, "disagree": 0}, "on_each_pair's_order": {"agree": 43, "disagree": 0, "too_close_to_tell": 12}, "mean_difference": -4.7, "mean_absolute_difference_as_percent_of_the_mean_size": 6.0, "mean_absolute_difference_in_changes_between_members_as_percent_of_their_mean_size": 13.1}, "LC-ωPBE-D3(BJ) against ωB97M-V": {"on_each_member's_sign": {"agree": 11, "disagree": 0}, "on_each_pair's_order": {"agree": 43, "disagree": 0, "too_close_to_tell": 12}, "mean_difference": 5.01, "mean_absolute_difference_as_percent_of_the_mean_size": 6.4, "mean_absolute_difference_in_changes_between_members_as_percent_of_their_mean_size": 15.2}, "CCSD(T) against ωB97M-V": {"on_each_member's_sign": {"agree": 11, "disagree": 0}, "on_each_pair's_order": {"agree": 41, "disagree": 0, "too_close_to_tell": 14}, "mean_difference": -0.527, "mean_absolute_difference_as_percent_of_the_mean_size": 0.9, "mean_absolute_difference_in_changes_between_members_as_percent_of_their_mean_size": 7.3}, "ωB97M-V in C-PCM against ωB97M-V": {"on_each_member's_sign": {"agree": 11, "disagree": 0}, "on_each_pair's_order": {"agree": 36, "disagree": 1, "too_close_to_tell": 18}, "mean_difference": -0.473, "mean_absolute_difference_as_percent_of_the_mean_size": 3.1, "mean_absolute_difference_in_changes_between_members_as_percent_of_their_mean_size": 33.7}}}]}